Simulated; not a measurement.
{"defect": "a dangling bond on Ga, backed by three N", "passivant": "OH", "place": "0.7 Å into the GaN from interface 1, the Ga face, (0001), of GaN under HfO₂", "stack": "HfO₂ on GaN(0001)", "series": ["one dangling bond's passivants (at H165, a dangling bond on Ga, backed by three N) in a stack of HfO₂ on GaN(0001), by the passivant"], "model": "The clean cell has 263 atoms and is 11.5 × 11.5 Å in the plane. It repeats 13 Å of GaN and 10 Å of amorphous HfO₂, with no vacuum. The cell is a periodic stack of 13 Å of GaN(0001), at its own r²SCAN lattice in the plane, and 10 Å of amorphous HfO₂, of about 9.7 g/cm³. The channel's two faces have 14 Ga–O, 12 N–Hf, 3 N–H and 1 Ga–H bonds. The film has just enough oxygen to close every shell. The learned potentials NEP89 and PET-MAD melted the film and cooled it over about 110 ps, with restraints that kept the faces' chosen bonds, the layers and a small dipole, and kept it from crystallising. It was chosen from several such quenches for a clean gap and a weak field in the channel, in r²SCAN. r²SCAN made and undid 12 defects in it, to let it settle, and relaxed its atoms and its period. A real interface has many local structures, and this is only one model.", "method": "Plane-wave PAW DFT in our DFT code, with waves that fade out about a cutoff of 510 eV and end at 561, the one k-point (¼, ¼, ¼) and 0.01 eV of Gaussian smearing. The meta-GGA r²SCAN and the screened hybrid HSE06 each relaxed all the atoms, at a fixed lattice. The learned potential PET-MAD, which knows no charge, relaxed 11 starts of the bare defect and 54 with the passivant, and proposed their forms. Rough neutral single points, and then the relaxed states' orbitals, suggested which charges could be stable with the Fermi level between about -1.0 and 4.5 eV on HSE06's scale below. No charge past ±4 was tried, nor past ±2 in a cell that differs from the clean one only by an O atom or an added H. r²SCAN relaxed the likeliest forms, and any that were built by rule, with the charge +1, 0 or −1 when bare and 0 with the passivant. In each charge that the passivated one held, it also relaxed any new form among the lowest two that another learned potential found from those forms and 32 or more distortions. For the passivated defect that search had two rounds, whose starts and forms are counted together, repeats included. The second had more and other distortions, and handed up to twice as many forms to r²SCAN. HSE06 relaxed the lowest of them, and further starts. Each charge's lowest state was then solved again with a free spin and a search for lower electronic states. A charge counts only if it stays at the defect, and its periodic images are removed by this study's own solution of Komsa and Pasquarello's model for layered dielectrics. The single points are only of the charges that HSE06 holds. So small a cell can't show a shallow level. A layer's band edges are calculated apart, in the same functional on a k-mesh, and lined up by the potential at its inner atoms. They are the bulk material's, and lack a thin layer's confinement, though a monolayer's are those of the lone sheet. A crystal's have r²SCAN's shift from spin–orbit coupling, which nothing else has, and a glass's lie in the tails of its bands. No energy has vibrations or temperature.", "known_errors": "Against 10 measured activation energies of H₂'s reaction with dangling bonds and of the H's loss, with zero-point terms, HSE06 was 0.35 eV off on average (16% of their size). That missed our marks, but beat predicting no change between like cases. The others' mean misses were: HISS 0.36 eV (17%), r²SCAN 0.39 eV (18%). At the Si and Ge of a channel, its barriers counted from H₂ in the gas were on average 0.33 eV too low (21%), and its energies to free an H atom 0.48 eV too high (18%). Some of the measured barriers count from H₂ dissolved in the oxide, which could move that first error by 0.1 eV (6%) either way. Those are all in Si, SiGe, SiC or SiO₂, and no other material's, passivant's or step's energy was checked. r²SCAN's anharmonic X–H stretches were on average 2.6% from 12 measured ones, some of them on free surfaces. That failed our check, as it did no better between like cases than predicting no change. Against 10 measured levels of dangling bonds at Si and SiC under SiO₂, HSE06 was 0.58 eV off on average (28% of the gap). That failed our check, as it did no better between like cases than predicting no change. On Si its +1/0 levels were on average 0.31 eV too low (28%), and its 0/−1 levels 0.13 eV too high (12%). On SiC those of a C adatom over a second-layer C, which may not be the measured centre, were 2.01 eV too high (62%). On the hollow site, which was tried afterwards, its +1/0 level was 0.43 eV too low (13%), and its 0/−1 level 0.92 eV too high (28%). Against 46 measured levels of main-group defects in bulk crystals, placed in the middle of such stacks' channels, HSE06 gave a value for 43, and was 0.13 eV off on average (7% of the gap). That missed our marks, but beat predicting no change between like cases. Against 24 measured levels of transition metals placed likewise, HSE06 was 0.18 eV off on average (13% of the gap). That passed our check. Against 9 measured levels in insulators, which are less surely assigned, HSE06 gave a value for 7, and was 0.54 eV off on average (8% of the insulator's calculated gap), mostly too low. That missed our marks, but beat predicting no change between like cases. Against 36 measured valence offsets at insulators, HSE06 was 0.73 eV off on average (36% of their size), mostly too low. That missed our marks, but beat predicting no change between like cases. HSE06's isotropic hyperfine couplings were a median of 22% from 9 measured ones. That missed our marks, but beat predicting no change between like cases. This stack's HSE06 barrier for holes from GaN into amorphous HfO₂, at its (0001) face, is 0.45 eV (75%) over the median of 5 laboratories' measurements, which span 1.1 eV. This stack's HSE06 barrier for holes from GaN into amorphous HfO₂, at its (000-1) face, is 0.71 eV (51%) under one laboratory's measurement. A 4×4 k-mesh moved r²SCAN's formation energies of seven defects by up to 0.03 eV (about 1%) in a stack on Si that is 12 Å wide, and a Si vacancy's by 0.18 eV (about 5%) in one of 11 Å. The search for forms had one round unless the method says two, and it can miss a lower one, above all in a glass. After one round, a harder search put some charge over 0.1 eV lower in r²SCAN in 18 of 70 random defects, by 0.55 eV on average (19% of those formation energies) and up to 1.3. After two, a third round did so in 8 of 50 others, by 0.47 eV on average (23% of those formation energies) and up to 1.0. A state with fewer than two unpaired electrons had our DFT code's light search for lower electronic states, and its standard one lowered none of 180 such states. In 139 defects, VASP's r²SCAN levels on the same structures differed by 0.02 eV on average (0.8% of the first layer's HSE06 gap). In 73 cases drawn at random, a wider search from another seed found a passivated form over 0.1 eV lower in r²SCAN for 21, by up to 3.44 eV (74% of its binding energy). In 69 cases, VASP's r²SCAN binding energy on the same structures differed by 0.03 eV on average (0.5%).", "notes": ["The stack was built round an H atom at this site, so a larger passivant may have less room than one that was there as the insulator grew.", "In each charge the search preferred forms in which the passivant stays as a cap on that atom. One with other bonds can be lower.", "In HSE06 the passivant isn't only a cap, as it also bonds to other atoms: in charge 0, Hf201. Such a charge's energies aren't those of one bond.", "Bare: At a level outside the gap of GaN, one of the two charges would in time give its carrier to those bands. It stays at the defect here, since this thin cell's gap is wider or its own atoms hold it.", "With the passivant: No other charge was run, as no form had an orbital at the defect that could take one in that range. This cell can't show a shallow level.", "With the passivant: The defect may have further levels in its own layer's wider gap, since a charge whose orbital lies in the bands of GaN can't be kept on it here.", "With the passivant: In charge 0 it lies 0.5 Å into the amorphous HfO₂ from interface 1, the Ga face, (0001), of GaN under HfO₂."], "conventions": "Edges, levels and orbitals count from each functional's own valence edge of GaN, where that layer comes nearest to the bare defect. A built-in field makes that edge vary with depth, which moves any energy that changes the charge. A binding energy is what it takes to remove the passivant, and a reaction energy is negative where passivation gives energy off. An energy at an edge or at mid-gap has the Fermi level there in GaN, and each defect in its lowest held charge. Atoms keep their numbers in the clean stack, added ones follow those, and z runs across the layers. Each near atom is at its periodic image nearest the defect, so a bond may cross the cell's edge. An IAO charge is an atom's charge in our DFT code's intrinsic atomic orbitals.", "band_edges_eV": {"HSE06": {"GaN": {"valence": 0.0, "conduction": 3.21}, "amorphous HfO₂": {"valence": -1.06, "conduction": 4.5}}, "HISS": {"GaN": {"valence": 0.0, "conduction": 4.06}, "amorphous HfO₂": {"valence": -1.24, "conduction": 5.12}}, "TASK": {"GaN": {"valence": 0.0, "conduction": 3.11}, "amorphous HfO₂": {"valence": -0.93, "conduction": 4.39}}, "r²SCAN": {"GaN": {"valence": 0.0, "conduction": 2.36}, "amorphous HfO₂": {"valence": -0.84, "conduction": 3.6}}, "G₀W₀ from HSE06, in the bulk crystal, on HSE06's scale, with no like correction to the defect's levels": {"known_error": "G₀W₀'s edges aren't shown to be better than the hybrids'. It has no vertex terms or vibrations, its gap of Si is 1.41 eV, or 26% over the 1.12 measured at room temperature, and a start from r²SCAN made seven crystals' gaps 6 to 15% narrower.", "GaN": {"valence": -0.8, "conduction": 3.11}}}, "binding_energy_eV": {"against a free OH radical": {"with both in charge 0": {"HSE06": 4.8, "HISS": 5.0, "r²SCAN": 4.93}, "at the valence edge": {"HSE06": 1.92, "HISS": 1.66, "r²SCAN": 2.75}, "at mid-gap": {"HSE06": 3.52, "HISS": 3.68, "r²SCAN": 3.93}, "at the conduction edge": {"HSE06": 4.8, "HISS": 4.79, "r²SCAN": 4.93}}}, "reaction_energy_at_mid-gap_eV": {"exchanging atoms with O₂ molecules and H₂ molecules": {"HSE06": -3.13, "HISS": -3.45, "r²SCAN": -3.48}, "from H₂O, giving off 1/2 H₂": {"HSE06": -0.52, "HISS": -0.7, "r²SCAN": -1.0}}, "effect on the gap of GaN": {"bare, it has a deep level in the gap; with the passivant, it is neutral across the gap": ["HSE06", "HISS", "r²SCAN"]}, "lowest_held_charges_as_the_Fermi_level_rises_through_that_gap": {"bare": {"HSE06": ["+1", "0"], "HISS": ["+1", "0", "−1"], "TASK": ["+1", "0", "−1"], "r²SCAN": ["+1", "0"]}, "passivated": {"HSE06": ["0"], "HISS": ["0"], "r²SCAN": ["0"]}}, "charge_transition_levels_eV": {"bare": {"+1/0": {"HSE06": 2.88, "HISS": 3.35, "TASK": 2.32, "r²SCAN": 2.18}, "0/−1": {"HSE06": 3.3, "HISS": 3.85, "TASK": 2.98, "r²SCAN": 2.68}}, "passivated": "No deep level was found."}, "agreement_of_the_functionals": {"spread_of_the_binding_energy_at_mid-gap": "0.41 eV, or 12% of HSE06's binding energy", "all_give_the_reaction_with_the_elements_one_sign": true, "all_give_one_effect_on_the_gap": true}, "bare_at_mid-gap_in_HSE06": [{"charge": "+1", "net_spin_moment_mu_B": 0, "atoms": [{"atom": "Ga150", "bonds_angstrom": {"N134": 1.873, "N132": 1.874, "N135": 1.882}, "bond_angles_degrees": [116.8, 118.4, 119.1], "iao_charge": 0.96, "iao_charge_in_the_clean_stack": 0.67}], "largest_move_of_a_host_atom_angstrom": {"within 5 Å": 0.47, "beyond": 0.05}, "localised_orbitals": [{"eV": 4.26, "spin": "both", "filling": 0.0, "share_on_the_near_atoms": 0.43, "largest_shares": {"Ga150": 0.23, "N135": 0.04, "N132": 0.04, "N134": 0.04}}], "included_correction_for_periodic_images_eV": 0.09}], "passivated_in_HSE06": [{"charge": "0", "net_spin_moment_mu_B": 0, "atoms": [{"atom": "O264", "bonds_angstrom": {"H265": 0.964, "Ga150": 1.892, "Hf201": 2.352}, "bond_angles_degrees": [100.3, 104.5, 138.5], "iao_charge": -0.75}, {"atom": "H265", "bonds_angstrom": {"O264": 0.964}, "iao_charge": 0.39}, {"atom": "Ga150", "bonds_angstrom": {"O264": 1.892, "N135": 1.938, "N132": 1.947, "N134": 1.952}, "bond_angles_degrees": [102.0, 103.1, 107.8, 108.5, 113.0, 122.5], "iao_charge": 0.95, "iao_charge_in_the_clean_stack": 0.67}], "new_bonds_angstrom": {"Ga150–O264": 1.89, "Hf201–O264": 2.35, "O264–H265": 0.96}, "largest_move_of_a_host_atom_angstrom": {"within 5 Å": 0.36, "beyond": 0.1}, "included_correction_for_periodic_images_eV": 0.0, "near_atoms_angstrom": {"O264": [-0.06, 0.39, 0.49], "H265": [-0.25, -0.48, 0.85], "Ga150": [0.31, 0.09, -1.34], "N132": [-1.43, -0.46, -2.01], "N134": [1.64, -1.21, -1.94], "N135": [0.85, 1.83, -1.98], "O164": [0.73, -2.74, 0.52], "Hf201": [-1.49, 1.72, 1.81], "O259": [-1.75, -0.25, 2.45], "O162": [-2.9, 0.72, 0.53], "O161": [-2.13, -2.24, 0.42], "O159": [-0.67, 3.03, 0.45], "Ga147": [-2.78, 0.8, -1.34], "Ga146": [-1.88, -2.24, -1.42], "Ga144": [-0.54, 3.05, -1.45], "Ga149": [1.16, -2.98, -1.25], "O175": [0.01, 1.54, 3.27], "Hf172": [0.92, -2.95, 2.46], "Ga117": [-1.42, -0.47, -3.97], "Ga120": [0.82, 1.81, -3.96], "Ga119": [1.66, -1.24, -3.92]}}], "hydrogen's_vibrations_in_r²SCAN": {"charge": "0", "stretches_with_only_that_bond's_atoms_moving_per_cm": [{"bond": "O264–H265", "length_angstrom": 0.968, "with_H": {"harmonic": 3710, "anharmonic_fundamental": 3532}, "with_D": {"harmonic": 2701, "anharmonic_fundamental": 2606}}]}, "run_times": ["r²SCAN relaxation in our DFT code, 6 runs (262 to 263 atoms): 158 to 1,145 s each on 16 vCPUs (AMD EPYC, Intel Xeon).", "search of the defect's forms with the learned potential PET-MAD, 3 runs (262 to 264 atoms): 109 to 545 s each on 16 vCPUs (AMD EPYC, Intel Xeon).", "r²SCAN single point with a search for lower states in our DFT code, 4 runs (262 to 263 atoms): 174 to 245 s each on 32 vCPUs (AMD EPYC).", "r²SCAN rough single points on the proposed forms in our DFT code, 5 runs (262 to 264 atoms): 75 to 237 s each on 16 vCPUs (AMD EPYC, AMD EPYC 9755, Intel Xeon 6975P-C).", "HSE06 relaxation in our DFT code (263 atoms): 33 s on one H200.", "HSE06 single point with a search for lower states in our DFT code, 4 runs (262 to 263 atoms): 1,140 to 4,549 s each on 32 vCPUs (AMD EPYC, AMD EPYC 9755, Intel Xeon).", "HSE06 relaxation in our DFT code, 3 runs (262 atoms): 409 to 1,496 s each on 32 vCPUs (AMD EPYC 9755, Intel Xeon).", "HISS single point with a search for lower states in our DFT code, 4 runs (262 to 264 atoms): 69 to 80 s each on one H100.", "HISS single point with a search for lower states in our DFT code (263 atoms): 1,463 s on 32 vCPUs (AMD EPYC).", "TASK single point with a search for lower states in our DFT code, 3 runs (262 atoms): 18 to 29 s each on one H100.", "TASK single point with a search for lower states in our DFT code (263 atoms): 170 s on 32 vCPUs (AMD EPYC).", "r²SCAN relaxation in our DFT code, 6 runs (264 atoms): 14 to 16 s each on one H100.", "relaxations with a learned potential, and not DFT, 2 runs (264 atoms): 8 to 9 s each on one shared H100.", "r²SCAN single point with a search for lower states in our DFT code (264 atoms): 18 s on one H100.", "HSE06 relaxation in our DFT code (264 atoms): 26 s on one H100.", "HSE06 single point with a search for lower states in our DFT code (264 atoms): 61 s on one H100.", "r²SCAN displacements of hydrogen in our DFT code (264 atoms): 833 s on 16 vCPUs (AMD EPYC 9755)."]}